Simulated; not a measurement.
{"series": "Ions by the loss of NH2 from In(NH2)X, in the gas", "what_changes": "the ligand X", "about": "These values are gathered from the members' own records, and the series may have further members that aren't given here. A pair of members is compared in the methods that have both. The methods disagree on it if two put it in opposite orders, each by more than any stated margin, and it's otherwise too close to tell if one is within that margin. Signs are counted likewise. A percentage is null where the mean size is within the margin. Agreement between methods doesn't show that they're right.", "quantities": [{"quantity": "the threshold at 0 K of dissociative attachment, with the electron on what is lost, in eV", "methods_and_checks": ["A threshold is the least energy that an electron has to bring for the parts at rest, with no barrier or resonance calculated, and a negative one means that the step gives out energy. Single points in PySCF, in a triple-zeta basis with diffuse functions (quadruple zeta for CCSD(T)), on ωB97X-D3(BJ) structures, with a shared spin–orbit shift and, unless the value is vertical, zero-point energy. A member may never have been made. Each ion has the lowest form that any start reached. Other isomers weren't searched for, and may lie lower. Thresholds of attachment aren't checked against measurements."], "members": [{"member": "e⁻ + InH(NH2) → InH + NH2⁻ (X = H)", "ωB97M-V": 0.98, "PBE0-D3(BJ)": 1.1, "r²SCAN-D4": 1.17, "B2GP-PLYP-D3(BJ)": 0.97, "CCSD(T)": 0.89}, {"member": "e⁻ + InMe(NH2) → InMe + NH2⁻ (X = Me)", "ωB97M-V": 0.97, "PBE0-D3(BJ)": 1.08, "r²SCAN-D4": 1.14, "B2GP-PLYP-D3(BJ)": 0.93, "CCSD(T)": 0.87}, {"member": "e⁻ + InF(NH2) → InF + NH2⁻ (X = F)", "ωB97M-V": 0.15, "PBE0-D3(BJ)": 0.29, "r²SCAN-D4": 0.35, "B2GP-PLYP-D3(BJ)": 0.1, "CCSD(T)": 0.05}, {"member": "e⁻ + InCl(NH2) → InCl + NH2⁻ (X = Cl)", "ωB97M-V": 0.26, "PBE0-D3(BJ)": 0.39, "r²SCAN-D4": 0.44, "B2GP-PLYP-D3(BJ)": 0.2, "CCSD(T)": 0.16}, {"member": "e⁻ + In(NH2)2 → In(NH2) + NH2⁻ (X = NH2, amido)", "ωB97M-V": 0.54, "PBE0-D3(BJ)": 0.67, "r²SCAN-D4": 0.71, "B2GP-PLYP-D3(BJ)": 0.48, "CCSD(T)": 0.44}], "agreement": {"margin": 0.05, "all methods": {"on_each_member's_sign": {"agree": 4, "disagree": 0, "too_close_to_tell": 1}, "on_each_pair's_order": {"agree": 9, "disagree": 0, "too_close_to_tell": 1}}, "PBE0-D3(BJ) against ωB97M-V": {"on_each_member's_sign": {"agree": 5, "disagree": 0}, "on_each_pair's_order": {"agree": 9, "disagree": 0, "too_close_to_tell": 1}, "mean_difference": 0.126, "mean_absolute_difference_as_percent_of_the_mean_size": 21.7, "mean_absolute_difference_in_changes_between_members_as_percent_of_their_mean_size": 3.0}, "r²SCAN-D4 against ωB97M-V": {"on_each_member's_sign": {"agree": 5, "disagree": 0}, "on_each_pair's_order": {"agree": 9, "disagree": 0, "too_close_to_tell": 1}, "mean_difference": 0.182, "mean_absolute_difference_as_percent_of_the_mean_size": 31.4, "mean_absolute_difference_in_changes_between_members_as_percent_of_their_mean_size": 3.4}, "B2GP-PLYP-D3(BJ) against ωB97M-V": {"on_each_member's_sign": {"agree": 5, "disagree": 0}, "on_each_pair's_order": {"agree": 9, "disagree": 0, "too_close_to_tell": 1}, "mean_difference": -0.044, "mean_absolute_difference_as_percent_of_the_mean_size": 7.6, "mean_absolute_difference_in_changes_between_members_as_percent_of_their_mean_size": 5.1}, "CCSD(T) against ωB97M-V": {"on_each_member's_sign": {"agree": 4, "disagree": 0, "too_close_to_tell": 1}, "on_each_pair's_order": {"agree": 9, "disagree": 0, "too_close_to_tell": 1}, "mean_difference": -0.098, "mean_absolute_difference_as_percent_of_the_mean_size": 16.9, "mean_absolute_difference_in_changes_between_members_as_percent_of_their_mean_size": 0.8}}}, {"quantity": "the threshold at 0 K of dissociative ionisation, in eV", "methods_and_checks": ["A threshold is the least energy that an electron has to bring for the parts at rest, with no barrier or resonance calculated, and a negative one means that the step gives out energy. Single points in PySCF, in a triple-zeta basis with diffuse functions (quadruple zeta for CCSD(T)), on ωB97X-D3(BJ) structures, with a shared spin–orbit shift and, unless the value is vertical, zero-point energy. A member may never have been made. Each ion has the lowest form that any start reached. Other isomers weren't searched for, and may lie lower. The check that follows covers only the members that are marked as within it. On 16 measured thresholds of dissociative ionisation (of halomethanes, three hydrides and three carbonyls), ωB97M-V is off by a mean of 0.25 eV (2.1%), which passes the limit of 3% that was set beforehand, as do its trends."], "members": [{"member": "e⁻ + InH(NH2) → InH⁺ + NH2 + 2 e⁻ (X = H)", "ωB97M-V": 9.68, "PBE0-D3(BJ)": 9.56, "r²SCAN-D4": 9.58, "B2GP-PLYP-D3(BJ)": 9.56, "CCSD(T)": 9.64}, {"member": "e⁻ + InMe(NH2) → InMe⁺ + NH2 + 2 e⁻ (X = Me)", "ωB97M-V": 9.05, "PBE0-D3(BJ)": 8.91, "r²SCAN-D4": 8.93, "B2GP-PLYP-D3(BJ)": 8.9, "CCSD(T)": 9.01}, {"member": "e⁻ + InF(NH2) → InF⁺ + NH2 + 2 e⁻ (X = F)", "ωB97M-V": 10.82, "PBE0-D3(BJ)": 10.74, "r²SCAN-D4": 10.76, "B2GP-PLYP-D3(BJ)": 10.81, "CCSD(T)": 10.85}, {"member": "e⁻ + In(NH2)2 → In(NH2)⁺ + NH2 + 2 e⁻ (X = NH2, amido)", "ωB97M-V": 9.11, "PBE0-D3(BJ)": 9.02, "r²SCAN-D4": 9.11, "B2GP-PLYP-D3(BJ)": 8.99, "CCSD(T)": 9.09}], "agreement": {"margin": 0.05, "all methods": {"on_each_member's_sign": {"agree": 4, "disagree": 0}, "on_each_pair's_order": {"agree": 6, "disagree": 0}}, "PBE0-D3(BJ) against ωB97M-V": {"on_each_member's_sign": {"agree": 4, "disagree": 0}, "on_each_pair's_order": {"agree": 6, "disagree": 0}, "mean_difference": -0.107, "mean_absolute_difference_as_percent_of_the_mean_size": 1.1, "mean_absolute_difference_in_changes_between_members_as_percent_of_their_mean_size": 3.6}, "r²SCAN-D4 against ωB97M-V": {"on_each_member's_sign": {"agree": 4, "disagree": 0}, "on_each_pair's_order": {"agree": 6, "disagree": 0}, "mean_difference": -0.07, "mean_absolute_difference_as_percent_of_the_mean_size": 0.7, "mean_absolute_difference_in_changes_between_members_as_percent_of_their_mean_size": 6.8}, "B2GP-PLYP-D3(BJ) against ωB97M-V": {"on_each_member's_sign": {"agree": 4, "disagree": 0}, "on_each_pair's_order": {"agree": 6, "disagree": 0}, "mean_difference": -0.1, "mean_absolute_difference_as_percent_of_the_mean_size": 1.0, "mean_absolute_difference_in_changes_between_members_as_percent_of_their_mean_size": 7.1}, "CCSD(T) against ωB97M-V": {"on_each_member's_sign": {"agree": 4, "disagree": 0}, "on_each_pair's_order": {"agree": 6, "disagree": 0}, "mean_difference": -0.0175, "mean_absolute_difference_as_percent_of_the_mean_size": 0.3, "mean_absolute_difference_in_changes_between_members_as_percent_of_their_mean_size": 3.9}}}, {"quantity": "the threshold at 0 K of dissociative attachment, with the electron on what remains, in eV", "methods_and_checks": ["A threshold is the least energy that an electron has to bring for the parts at rest, with no barrier or resonance calculated, and a negative one means that the step gives out energy. Single points in PySCF, in a triple-zeta basis with diffuse functions (quadruple zeta for CCSD(T)), on ωB97X-D3(BJ) structures, with a shared spin–orbit shift and, unless the value is vertical, zero-point energy. A member may never have been made. Each ion has the lowest form that any start reached. Other isomers weren't searched for, and may lie lower. Thresholds of attachment aren't checked against measurements."], "members": [{"member": "e⁻ + InH(NH2) → InH⁻ + NH2 (X = H)", "ωB97M-V": 1.39, "PBE0-D3(BJ)": 1.27, "r²SCAN-D4": 1.24, "B2GP-PLYP-D3(BJ)": 1.37, "CCSD(T)": 1.32}, {"member": "e⁻ + InMe(NH2) → InMe⁻ + NH2 (X = Me)", "ωB97M-V": 1.54, "PBE0-D3(BJ)": 1.4, "r²SCAN-D4": 1.37, "B2GP-PLYP-D3(BJ)": 1.47, "CCSD(T)": 1.44}, {"member": "e⁻ + InF(NH2) → InF⁻ + NH2 (X = F)", "ωB97M-V": 0.63, "PBE0-D3(BJ)": 0.55, "r²SCAN-D4": 0.54, "B2GP-PLYP-D3(BJ)": 0.58, "CCSD(T)": 0.57}], "agreement": {"margin": 0.05, "all methods": {"on_each_member's_sign": {"agree": 3, "disagree": 0}, "on_each_pair's_order": {"agree": 3, "disagree": 0}}, "PBE0-D3(BJ) against ωB97M-V": {"on_each_member's_sign": {"agree": 3, "disagree": 0}, "on_each_pair's_order": {"agree": 3, "disagree": 0}, "mean_difference": -0.113, "mean_absolute_difference_as_percent_of_the_mean_size": 9.6, "mean_absolute_difference_in_changes_between_members_as_percent_of_their_mean_size": 6.6}, "r²SCAN-D4 against ωB97M-V": {"on_each_member's_sign": {"agree": 3, "disagree": 0}, "on_each_pair's_order": {"agree": 3, "disagree": 0}, "mean_difference": -0.137, "mean_absolute_difference_as_percent_of_the_mean_size": 11.5, "mean_absolute_difference_in_changes_between_members_as_percent_of_their_mean_size": 8.8}, "B2GP-PLYP-D3(BJ) against ωB97M-V": {"on_each_member's_sign": {"agree": 3, "disagree": 0}, "on_each_pair's_order": {"agree": 3, "disagree": 0}, "mean_difference": -0.0467, "mean_absolute_difference_as_percent_of_the_mean_size": 3.9, "mean_absolute_difference_in_changes_between_members_as_percent_of_their_mean_size": 5.5}, "CCSD(T) against ωB97M-V": {"on_each_member's_sign": {"agree": 3, "disagree": 0}, "on_each_pair's_order": {"agree": 3, "disagree": 0}, "mean_difference": -0.0767, "mean_absolute_difference_as_percent_of_the_mean_size": 6.5, "mean_absolute_difference_in_changes_between_members_as_percent_of_their_mean_size": 4.4}}}]}